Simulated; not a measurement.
{"formula": "Cu(NH3)2Cl2", "space_group": "Cmcm", "property": "altermagnetism and spin splitting", "method": {"name": "r²SCAN+U+rVV10 (U = 3 eV on Cu)", "program": "dft", "known_error": "Its classing of a given order agreed with a second analysis for all 137 antiferromagnets in our tests, so it is as sure as the calculated order and structure."}, "notes": ["The remaining notes are on the crystal's structure and ground state.", "In our tests on ten oxides and oxychlorides of divalent Cu, the gap in r²SCAN with a U missed measured ones by 0.4 eV on average, and was from 1.0 too narrow to 0.4 too wide.", "r²SCAN+U+rVV10 can choose the wrong magnetic order, or give one to a crystal that really has none."], "caution": "The crystal's structure or ground state is in some doubt; see the notes after the results.", "values": {"is_altermagnet": false, "largest_spin_moment_within_a_sphere_μB": 0.64}, "structure": {"cell": {"a": 7.625, "b": 10.68, "c": 5.655}, "sites": [["Cu", "4c", 0, 0.1102, 0.25], ["N", "8g", 0.242, 0.6093, 0.25], ["H", "8g", 0.1958, 0.5196, 0.25], ["H", "16h", 0.1905, 0.3474, 0.6049], ["Cl", "4c", 0, 0.3338, 0.25], ["Cl", "4c", 0, 0.8882, 0.25]], "relaxed_in": "r²SCAN+U+rVV10 (U = 3 eV on Cu)", "starting_structure": "a measured one from the Crystallography Open Database"}, "ground_state": {"method": "r²SCAN+U+rVV10", "program": "dft", "energy_above_hull_meV_per_atom": 35, "magnetic_order": "antiferromagnetic"}, "notes_on_the_results": {"notes": ["In the calculated order, spins are parallel out to 3.68 Å, and opposed in all of the Cu–Cu pairs at 5.61 Å and in none at 5.66 Å. The real crystal's pattern can be another.", "It isn't an altermagnet, since a translation takes one spin's atoms to the other's, which makes the two spins' bands the same at every k-point. None of the orders that were searched is one.", "The remaining notes are on the crystal's structure and ground state.", "The lowest calculated mixture of competing phases rests on the fitted energy of Cu, with which that metal's compounds are usually off by 0.1 eV for each of its atoms, and seldom by over 0.3. Alloys and other metal-rich compounds of Cu are left out in r²SCAN+U+rVV10, and one of them might lower the mixture."]}}